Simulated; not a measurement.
{"formula": "B6P", "space_group": "R-3m", "property": "point defect", "of": {"defect": "Se on P's site"}, "method": {"name": "HSE06 supercell at one k-point, with the atoms held where r²SCAN left them after a search in PBEsol, and corrected for its size", "program": "VASP 6.6.1, with our DFT code for the band gap and the permittivities, our DFT code for the step to the valence-band top, and pydefect 0.10.1 for the correction", "known_error": "Twenty donors' levels were 0.13 eV from measured ones on average, but the eight deeper than 0.1 eV were 0.3 off and the worst 1.2. Any check of this hybrid's levels against measurement, here or in the notes, used r²SCAN's step from the supercell's highest filled level to the valence-band top. None was repeated with the hybrid's own step, which is used here. That step is calculated in our DFT code, and is taken to be the same in VASP."}, "notes": ["Charges from +1 to −1 were calculated, in a supercell of 112 atoms whose images lie 10.5 Å apart. There, at one mean-value k-point, away from Γ, VASP relaxed eleven defect structures with PBEsol, and then, with r²SCAN, the best at each charge that the defect held. A relaxation stops, often at its first step in the second functional, once it is predicted to gain under 4 meV more in the first or 8 meV in the second, and that gain is counted. One that runs out of steps may have up to 50 meV left. The size correction (after Kumagai and Oba) uses a static permittivity of 7.5 to 7.7 by axis.", "Only the nearest neighbours are listed, so longer bonds may be left out.", "The remaining notes are on the crystal's structure and ground state.", "The gap in r²SCAN is typically 20 to 30% too narrow, by our tests."], "caution": "Some of these results are doubtful; see the notes after them.", "values": {"host_band_gap_eV": 3.22, "stable_charges": [1, 0, -1], "transition_levels": [{"charges": "+1/0", "above_valence_band_eV": 2.12, "below_conduction_band_eV": 1.09}, {"charges": "0/-1", "above_valence_band_eV": 3.09, "below_conduction_band_eV": 0.12}]}, "structure": {"cell": {"a": 5.98, "c": 11.829}, "sites": [["B", "18h", 0.1046, 0.8954, 0.3826], ["B", "18h", 0.1555, 0.8445, 0.5284], ["P", "6c", 0, 0, 0.0949]], "relaxed_in": "r²SCAN", "starting_structure": "a calculated one from the Materials Project"}, "ground_state": {"method": "r²SCAN", "program": "our DFT code", "energy_above_hull_meV_per_atom": 0, "magnetic_order": "none"}, "notes_on_the_results": {"notes": ["VASP then ran HSE06 on three of the defect's structures and on the perfect cell, with the atoms held. Those are the states that were stable in r²SCAN or might become so, and the hybrid hasn't tested any other charge. The valence-band top is the perfect cell's highest level, moved by HSE06's own step from its k-point to the true top, and the gap of 3.2 eV is HSE06's by our DFT code. The step from the perfect cell's highest filled level to the valence-band top is 0.47 eV, by two HSE06 runs in our DFT code on r²SCAN's structures: the perfect supercell at its one k-point, and the crystal's own cell on a k-mesh. Having only one k-point shifts that level, usually downwards through the exact exchange, and counting the step from it cancels that error.", "As the Fermi level rises through the gap, the defect's charge goes from +1 to 0, then −1. (+1/0) lies 2.12 eV above the valence-band top and 1.09 eV below the conduction-band bottom. (0/−1) lies 3.09 eV above the valence-band top and 0.12 eV below the conduction-band bottom.", "Counting from the valence-band top, the study from r²SCAN's energies, in the same gap, has (+1/0) at 2.10 eV; (0/−1) at 3.12 eV. Not all of that study's levels are settled.", "At a charge of +1, it has 3 B at 1.99 Å and 1 P at 2.37 Å, where P had 3 B at 1.91 Å and 1 P at 2.24 Å. At a charge of 0, with one unpaired electron and 49% of the atoms' spin on one P, it has 3 B at 1.96 Å, where P had 3 B at 1.91 Å and 1 P at 2.24 Å (of which 1 P is now 2.71 Å away). At a charge of −1, it has 3 B at 1.94 Å, where P had 3 B at 1.91 Å and 1 P at 2.24 Å (of which 1 P is now 2.88 Å away).", "HSE06 often makes so wide a gap too narrow, by a few tenths of an eV or, in the widest, by over 2 eV, so levels may lie further from one edge or both than is given, and one just inside the true gap may be missed."]}, "run_times": {"this_property": ["Our DFT code, r²SCAN single point (14 atoms, 80 k-points): 5 s on 4 vCPUs (Intel Xeon 6975P-C).", "Our DFT code, HSE06 single point with band energies (14 atoms, 80 k-points, bands at 4 k-points): 27 s on 16 vCPUs (AMD EPYC).", "Our DFT code, r²SCAN single point with band energies (14 atoms, 175 k-points, bands at 4 k-points): 13 s on 4 vCPUs (AMD EPYC 7571).", "Our DFT code, r²SCAN DFPT Γ-point phonons, permittivity and Born charges with their ground state (14 atoms, 5×5×5 k-mesh, further k-points of its own for the field's response): 17 s on 16 vCPUs (AMD EPYC).", "pydefect, finite-size charge corrections, 12 runs: 2 to 3 s each on 4 vCPUs (AMD EPYC), summing to 31 s.", "Our DFT code, HSE06 single point of the perfect supercell for the step to the valence-band top (112 atoms, 1 k-point): 18 s on 16 vCPUs (Intel Xeon).", "Our DFT code, HSE06 single point with band edges for the step to the valence-band top (14 atoms, 216 k-points): 16 s on 16 vCPUs (Intel Xeon).", "Its runs, timed or not, include those on the perfect crystal, and the semilocal search for the defect's structures."]}}